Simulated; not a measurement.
{"formula": "BaCo2GeAs", "space_group": "I4mm", "property": "magnetic ordering temperature, exchange couplings and magnons", "method": {"name": "r²SCAN linear response, with a classical Monte Carlo", "program": "The DFT code and UppASD 6.0.2"}, "notes": ["The spins are turned slightly, with all the electrons free to relax, and the energy is mapped on E = −Σ J e·e over pairs of unit vectors, so a positive J favours parallel spins.", "The model leaves out anisotropy, which can hold a collinear order against a small gain.", "The Curie–Weiss temperature is much rougher than an ordering temperature, and can have the wrong sign where couplings compete.", "A coupling's neighbours are the number of such pairs that an atom of its first site has, on average.", "The remaining notes are on the crystal's structure and ground state.", "r²SCAN puts the magnetic metals Cr, Fe and Co too low in energy beside many of their compounds, so one that has been made can seem unstable, most of all where that element is among its competing phases.", "r²SCAN can give a metal moments that are too large, or that the real one lacks, and can choose the wrong order."], "caution": "Some of these results are doubtful; see the notes after them.", "values": {"neel_temperature_K": null, "mean_field_temperature_K": null, "curie_weiss_temperature_K": -454, "model_keeps_the_order": false, "magnon_bandwidth_meV": null, "mean_spins_with_what_they_induce_μB": {"Co": 0.85}, "chief_couplings": [{"pair": "Co–Co", "distance_Å": 2.83, "neighbours": 2, "spins": "opposed", "J_meV": -25.9}, {"pair": "Co–Co", "distance_Å": 2.83, "neighbours": 2, "spins": "parallel", "J_meV": -5.8}, {"pair": "Co–Co", "distance_Å": 4.0, "neighbours": 4, "spins": "opposed", "J_meV": -13.5}, {"pair": "Co–Co", "distance_Å": 5.65, "neighbours": 2, "spins": "parallel", "J_meV": -1.4}, {"pair": "Co–Co", "distance_Å": 5.65, "neighbours": 2, "spins": "parallel", "J_meV": 1.2}, {"pair": "Co–Co", "distance_Å": 6.24, "neighbours": 2, "spins": "parallel", "J_meV": -2.2}, {"pair": "Co–Co", "distance_Å": 6.32, "neighbours": 8, "spins": "half opposed", "J_meV": -0.4}, {"pair": "Co–Co", "distance_Å": 6.85, "neighbours": 4, "spins": "parallel", "J_meV": 1.0}, {"pair": "Co–Co", "distance_Å": 6.85, "neighbours": 4, "spins": "opposed", "J_meV": 0.1}, {"pair": "Co–Co", "distance_Å": 11.31, "neighbours": 2, "spins": "parallel", "J_meV": 1.7}, {"pair": "Co–Co", "distance_Å": 11.31, "neighbours": 2, "spins": "parallel", "J_meV": -0.1}]}, "structure": {"cell": {"a": 3.997, "c": 12.477}, "sites": [["Ba", "2a", 0, 0, 0], ["Co", "4b", 0, 0.5, 0.2457], ["Ge", "2a", 0, 0, 0.3412], ["As", "2a", 0, 0, 0.6529]], "relaxed_in": "r²SCAN", "starting_structure": "a calculated one from the Open Quantum Materials Database"}, "ground_state": {"method": "r²SCAN", "program": "dft", "energy_above_hull_meV_per_atom": 90, "magnetic_order": "antiferromagnetic"}, "notes_on_the_results": {"notes": ["The state that began with all its spins parallel has moments of quite other sizes, and lies 30 meV per spin above this order in r²SCAN, which is far less than in the model. So its spins don't follow the model, and none of these values can be relied on.", "In this calculation it is a metal.", "All of one atom's couplings add up to: Co +100 meV. In such a sum each counts as positive where it favours this order. The model fades them out between 12 and 24 Å, and each sum is of the faded ones, though the chief couplings are given whole. Pairs that the crystal's symmetry relates have different couplings in this order, which no Heisenberg model on a rigid lattice would give. One cause may be that the order strains the cell, so that the pairs' lengths differ from those listed by up to 0.05 Å. The couplings are therefore averaged for all but the magnons, and then add up to: Co +56.2 meV. In the model, parallel spins lie 87 meV per spin above this order, with the structure held.", "Cooled in UppASD, the model ends in another collinear order, 1.6 meV per spin below this order. That gain is 5.4% of the cooled state's energy. In that state the Co–Co pairs at 2.83 Å that are opposed in this order have a mean cosine of +1.00, and the Co–Co pairs at 2.83 Å that are parallel in this order have a mean cosine of −1.00.", "In a classical Monte Carlo (UppASD) the cooled state orders at 128 K, against 230 K in mean field. Since that state isn't the collinear order that was calculated, neither of its temperatures is given as a value. Couplings from small turns may not hold so far from the calculated order, so they suggest only that turning some spins would lower it. In one direction its order has next to no stiffness, since its layers or chains are hardly coupled or since couplings cancel, and a lone layer or chain of such spins never quite orders. So the Monte Carlo's figure is only an estimate: the temperature at which the order spreads across the finite sample that was simulated, or across one of its layers. Whether and where the real crystal orders would depend on its anisotropy and on quantum fluctuations, which are left out.", "The response is on a k-mesh of 648 points, with a smearing of 0.1 eV.", "A metal's distant couplings converge slowly. In our test on 142 metals of up to 16 atoms, by the force theorem, a k-mesh 1.5 times as fine, with the couplings faded out by 36 Å, changed the mean-field temperature by a median 1%. It changed those stiffnesses and magnon speeds that we would give as values by a median 3%, and one in ten by over 14%, and it reversed the order's stability against small turns in 9 of the metals.", "The remaining notes are on the crystal's structure and ground state.", "In its magnetic order, a distortion strains the crystal by up to 0.9%, which is averaged out in the structure that is given."]}, "run_times": {"this_property": ["r²SCAN single point (10 atoms, 96 k-points, spin-polarised, light settings): 19 s on 4 vCPUs (AMD EPYC).", "r²SCAN single point with exchange couplings (10 atoms, 648 k-points, spin-polarised): 19 min on 16 vCPUs (Intel Xeon).", "UppASD, classical Heisenberg Monte Carlo temperature scan with the model's ground state and spin waves (4 spins and 2,372 couplings per cell, supercells of some thousands of spins): 22 min on 2 vCPUs (AMD EPYC).", "Together these used 5.8 vCPU-hours."]}}